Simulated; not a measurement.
{"formula": "CuP10", "space_group": "P-1", "property": "surface energy and band edges", "of": {"face": "(-1 1 1)", "termination": "P, with 2 Cu at 0.13 Å beneath it as cut"}, "method": {"name": "r²SCAN+rVV10 on a slab, with HSE06 for the band edges that are marked so", "program": "dft", "known_error": "In our tests on ten faces, ionisation energies were on average 0.4 eV off in HSE06 and 0.8 in r²SCAN, and up to 1.1 and 1.7 too low (MgO), and seven faces' affinities 0.3 and 0.4 eV off on average, and up to 0.9 and 1.2; the surface energy is untested."}, "notes": ["Layers, chains or molecules can stay where the learned potential left them, with forces under the limit, so the outer atoms' moves are unsure.", "The cut breaks 2.4 Cu–P (2.25 to 2.27 Å) bonds per nm², for the two new faces together.", "The slab is bare and stoichiometric. A learned potential (PET-OMat) chose its cut and starting positions, from which r²SCAN+rVV10 relaxed it, with its middle held. A reconstruction may have been missed.", "The remaining notes are on the crystal's structure and ground state.", "The gap in r²SCAN+rVV10 is typically 20 to 30% too narrow, by our tests."], "structure": {"cell": {"a": 7.114, "b": 11.495, "c": 11.83, "alpha": 68.08, "beta": 83.5, "gamma": 84.02}, "sites": [["Cu", "2i", 0.2294, 0.1176, 0.468], ["Cu", "2i", 0.2262, 0.823, 0.7524], ["P", "2i", 0.0542, 0.3203, 0.9201], ["P", "2i", 0.0547, 0.5482, 0.6916], ["P", "2i", 0.0619, 0.8305, 0.462], ["P", "2i", 0.0672, 0.1018, 0.2005], ["P", "2i", 0.1626, 0.8968, 0.2638], ["P", "2i", 0.1672, 0.6307, 0.5004], ["P", "2i", 0.1725, 0.1276, 0.0086], ["P", "2i", 0.1848, 0.355, 0.7338], ["P", "2i", 0.2258, 0.4393, 0.9776], ["P", "2i", 0.2491, 0.2044, 0.259], ["P", "2i", 0.2504, 0.9054, 0.5453], ["P", "2i", 0.239, 0.6117, 0.795], ["P", "2i", 0.4796, 0.4271, 0.2918], ["P", "2i", 0.4892, 0.6497, 0.0567], ["P", "2i", 0.4766, 0.9063, 0.2677], ["P", "2i", 0.4881, 0.1594, 0.5327], ["P", "2i", 0.4794, 0.6381, 0.5127], ["P", "2i", 0.4849, 0.1471, 0.0131], ["P", "2i", 0.4925, 0.8862, 0.7923], ["P", "2i", 0.5002, 0.6278, 0.2487]], "relaxed_in": "r²SCAN+rVV10", "starting_structure": "a calculated one from the Materials Project", "slab": {"atoms": 176, "thickness_A": 21.4, "surface_cell": {"a": 13.06, "b": 14.13, "gamma": 64.2}}}, "values": {"surface_energy_J_per_m2": 0.3, "ionisation_energy_eV": 5.04, "electron_affinity_eV": 3.9, "ionisation_energy_hse06_eV": 5.29, "electron_affinity_hse06_eV": 3.62, "gap_at_face_eV": 1.14, "tensile_surface_stress_averaged_over_directions_N_per_m": 0.1, "outer_atoms_move_out_from_slab_middle_A": {"P": 0.07}}, "ground_state": {"method": "r²SCAN+rVV10", "program": "dft", "energy_above_hull_meV_per_atom": 0, "magnetic_order": "none"}, "run_times": {"this_property": ["The learned potential PET-OMat, first guess at the structure, which DFT may not use (44 atoms): 17 s on 4 vCPUs (AMD EPYC).", "The learned potential PET-OMat, screening and relaxations of candidate slabs, 4 runs: from 8 s (at most 128 atoms) to 12 min (at most 128 atoms, 12 faces) on 16 vCPUs (AMD EPYC), summing to 21 min.", "r²SCAN+rVV10 relaxation in a fixed cell, 6 runs (cell with vacuum): from 47 s (88 atoms, 4 k-points, 7 steps) to 2.2 min (176 atoms, 4 k-points, 6 steps) on 16 vCPUs (AMD EPYC), summing to 8.9 min.", "r²SCAN+rVV10 single point, 12 runs: from 12 s (44 atoms, 16 k-points) to 89 s (176 atoms, 4 k-points, cell with vacuum) on 16 vCPUs (AMD EPYC), summing to 6.9 min.", "r²SCAN+rVV10 single point with band energies, 5 runs: from 10 s (44 atoms, 12 k-points, bands at 1 k-point) to 4.4 min (176 atoms, 4 k-points, bands at 14 k-points, cell with vacuum) on 16 vCPUs (AMD EPYC), summing to 9.9 min.", "HSE06 single point with band energies (44 atoms, 8 k-points, bands at 5 k-points): 48 s on 32 vCPUs (AMD EPYC).", "HSE06 single point, 3 runs (cell with vacuum): from 97 s (88 atoms, 2 k-points) to 4.2 min (88 atoms, 4 k-points) on 16 vCPUs (AMD EPYC), summing to 8.0 min.", "Together these used 15 vCPU-hours.", "These runs were for 3 cuts of its faces together."]}}